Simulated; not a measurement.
{"formula": "Ag2WO4", "space_group": "Pnnm", "property": "the optical frequencies, with the atoms that move in each", "method": {"name": "lattice dynamics at Γ, starting from the crystal as relaxed in vdW-DF3-opt2", "program": "VASP 6.6.1", "run_in": "vdW-DF3-opt2", "as_run": ["VASP calculated the vibrations at Γ from displacements in vdW-DF3-opt2, for the relaxed crystal."], "in_general": "The harmonic frequencies at the zone centre of the primitive cell are calculated in the ground state's own method and magnetic order, for a metal or an insulator. They leave out the longitudinal shift, anharmonicity and the rest of the zone, so they can't show that a crystal is stable. Against 15 or more crystals' measurements, r²SCAN's and HSE06's highest frequency was typically 2 or 3% off, more if soft. Our DFT code gives the force constants, or VASP the forces on displaced atoms, from which our own scripts take them. The scripts impose the crystal's symmetry and the acoustic sum rule, and find the modes."}, "notes": ["VASP calculated the vibrations at Γ from displacements in vdW-DF3-opt2, for the relaxed crystal."], "caution": "Some of these results are doubtful; see the notes after them.", "structure": {"cell": {"a": 5.769, "b": 11.098, "c": 11.849}, "sites": [["Ag", "2a", 0, 0, 0], ["Ag", "2c", 0, 0.5, 0], ["Ag", "4e", 0, 0, 0.369], ["Ag", "8h", 0.0371, 0.2367, 0.1799], ["W", "4f", 0, 0.5, 0.349], ["W", "4g", 0.4393, 0.7541, 0], ["O", "4g", 0.1615, 0.6726, 0], ["O", "4g", 0.3593, 0.0925, 0], ["O", "8h", 0.1017, 0.81, 0.3817], ["O", "8h", 0.1889, 0.5805, 0.2555], ["O", "8h", 0.2153, 0.3745, 0.386]], "relaxed_in": "vdW-DF3-opt2", "starting_structure": "a calculated one from the Materials Project"}, "values": {"lowest_optical_vibration_at_Γ_in_cm⁻¹": 18, "highest_vibration_at_Γ_without_the_longitudinal_shift_in_cm⁻¹": 850}, "notes_on_the_results": {"notes": ["Optical vibrations at Γ in cm⁻¹, each with the element that has the largest share of its kinetic energy: 18 (51% Ag), 23 (75% Ag), 27 (57% Ag), 31 (78% Ag), 34 (79% Ag), 36 (41% W), 36 (91% Ag), 38 (61% Ag), 38 (58% Ag), 38 (81% Ag), 39 (97% Ag), 41 (98% Ag), 45 (56% Ag), 45 (89% Ag), 46 (96% Ag), 48 (90% Ag), 48 (88% Ag), 49 (99% Ag), 50 (81% Ag), 51 (99% Ag), 51 (80% Ag), 51 (98% Ag), 52 (82% Ag), 53 (42% W), 56 (42% O), 57 (93% Ag), 60 (66% Ag), 62 (98% Ag), 63 (61% Ag), 63 (70% Ag), 63 (83% Ag), 66 (86% Ag), 67 (66% Ag), 71 (90% Ag), 71 (97% Ag), 73 (89% Ag), 74 (48% W), 74 (90% Ag), 76 (57% Ag), 79 (81% Ag), 80 (70% Ag), 81 (65% Ag), 82 (57% W), 86 (99% Ag), 87 (48% Ag), 90 (48% Ag), 94 (73% Ag), 96 (94% Ag), 105 (97% Ag), 106 (45% O), 106 (56% Ag), 110 (73% W), 114 (57% W), 117 (66% Ag), 118 (67% W), 119 (36% W), 120 (70% Ag), 120 (68% Ag), 122 (56% W), 122 (61% Ag), 124 (44% W), 137 (56% Ag), 141 (65% Ag), 144 (73% O), 152 (89% O), 156 (84% O), 159 (57% Ag), 162 (54% Ag), 170 (81% O), 175 (76% W), 176 (41% O), 177 (47% O), 180 (78% W), 180 (66% O), 182 (71% O), 184 (91% O), 190 (61% W), 195 (53% W), 198 (49% W), 198 (49% O), 201 (73% O), 212 (89% O), 213 (73% O), 214 (98% O), 216 (87% O), 222 (96% O), 239 (89% O), 242 (79% O), 245 (90% O), 248 (97% O), 253 (69% O), 260 (88% O), 262 (76% O), 279 (97% O), 279 (95% O), 288 (99% O), 289 (83% O), 290 (97% O), 294 (92% O), 295 (86% O), 295 (98% O), 315 (92% O), 317 (95% O), 318 (94% O), 322 (93% O), 322 (93% O), 325 (85% O), 325 (83% O), 338 (98% O), 342 (97% O), 343 (96% O), 348 (93% O), 349 (99% O), 350 (93% O), 350 (97% O), 374 (89% O), 377 (96% O), 381 (98% O), 382 (89% O), 383 (96% O), 385 (98% O), 390 (97% O), 397 (96% O), 408 (90% O), 411 (90% O), 433 (94% O), 437 (94% O), 474 (99% O), 474 (99% O), 481 (100% O), 483 (100% O), 486 (99% O), 487 (99% O), 546 (95% O), 556 (95% O), 566 (96% O), 571 (94% O), 577 (94% O), 586 (97% O), 616 (96% O), 624 (95% O), 643 (96% O), 645 (94% O), 649 (95% O), 662 (93% O), 686 (92% O), 690 (91% O), 691 (92% O), 692 (92% O), 694 (93% O), 697 (90% O), 702 (94% O), 718 (90% O), 762 (91% O), 766 (90% O), 782 (91% O), 786 (90% O), 796 (98% O), 797 (99% O), 800 (98% O), 802 (98% O), 833 (97% O), 836 (97% O), 847 (96% O), 850 (96% O). In a polar crystal these are the transverse frequencies.", "The lowest frequency is too near zero to tell whether the crystal would distort, since for such a vibration a real one under 20 cm⁻¹ can't be told from an imaginary one.", "Each element's frequency in cm⁻¹, if one of its atoms moved in every primitive cell, all in step, with the other atoms held, as a root mean square over sites and directions: Ag 97, W 244 and O 471. The root mean square of all the frequencies at Γ, with the three acoustic ones as zero, is 371 cm⁻¹."], "on_the_method": {"caveats": ["The lowest frequency is too near zero to tell whether the crystal would distort, since for such a vibration a real one under 20 cm⁻¹ can't be told from an imaginary one."]}}, "run_times": {"this_calculation": ["VASP, vdW-DF3-opt2 forces in one displaced cell for Γ phonons, 90 runs (56 atoms, 24 k-points): 43 min to 3.8 h each on 16 vCPUs, summing to 160 h."]}}